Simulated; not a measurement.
{"step": "Ni(CH2CHCH2)(Cp)* → Ni(CH2CHCH)(Cp)* + H*", "abbreviations": {"Cp": "cyclopentadienyl, C5H5"}, "face": "δ-Ni₂Si(100)", "about": "Part of a network of reactions for the thermal atomic layer deposition of Ni2Si on itself. The slab was cut from the crystal at rev-vdW-DF2's lattice (a = 5.016, b = 3.715, c = 7.040 Å), and is 6.9 Å thick, with its lowest 44% of atoms held and Ni outermost. In rev-vdW-DF2 it had the lowest surface energy, by only 1 to 3%, of 57 endings of 9 low-index faces that aren't polar, each in its smallest cell, at chemical potentials midway between those of the film's equilibria with its two neighbouring solids. In rev-vdW-DF2's tests of this slab with Cl, CO and an adatom, a finer k-mesh than the energies' moved an energy of adsorption by up to 0.007 eV (0.5%), a wider cell (where the site was the same) by 0.009 eV (0.7%), and more held layers by 0.07 eV (5.0%), where the percentages are of those energies' mean size. The film is taken to be this form of the crystal, though it may grow in another, or be amorphous.", "method": "Plane-wave PAW DFT in our DFT code. rev-vdW-DF2 made the structures and vibrations, from starts that learned potentials proposed, and r²SCAN+rVV10, optB88-vdW and RPBE are single points on those structures. optB88-vdW is close kin to rev-vdW-DF2, so their agreement shows little, and RPBE has no dispersion, so it binds large fragments too weakly. A star marks what is adsorbed. Each fragment is alone in its cell on a clean face, where a film that grows is crowded and rough. Energies are electronic, with no zero-point energy unless they say so. The slab is Ni48Si24, with its lowest 32 atoms held, in a cell of 1.05 nm² by 22.5 Å, with a dipole correction. Its k-mesh is 2×2 shifted for structures and 3×3 for energies, which are extrapolated from a Gaussian smearing of 0.2 eV. Each energy had a search for lower electronic states. rev-vdW-DF2's also tested for a magnet, and the other methods have spin only where it found one. Wavenumbers are with the slab held still, so by the reduced mass the stretch of a bond to one of its atoms is too low, by up to about half where that atom is much the lighter. Reactants and products are each at their lowest found, and apart, from runs that aren't among those timed here. For a metal complex that any cycle doses, a whole silane, H2, O2, O3 and N2O, that is only among the forms in which it lands from the gas. Free molecules and solids were relaxed in rev-vdW-DF2 too, in cells and meshes of their own, and each method has one cutoff for them and the slab. Atoms count as bonded within 1.22 times the sum of their covalent radii plus 0.1 Å, and hollows of different stacking aren't told apart.", "search": "The learned potential PET-MAD began 18 scans and 40 guesses with the bonds half made, and refined the lowest, which it also tried at 24 other places. Another learned potential climbed from 32 copies of the lowest tops. DFT tried 2 of the lowest paths, and a lower one may exist. Moves between sites and conformers are taken to be faster than the step. One calculator jumped between all these structures, which is the likely cause of any warning on its trajectory's energy.", "known_errors": ["Against 15 barriers of small molecules on Ru, Rh, Ir and NiAl, derived from measurements (three are those of functionals that match molecular beams, one of them RPBE), the mean absolute error was 0.41 eV (46% of the mean size) in rev-vdW-DF2, 0.50 (55%) in r²SCAN+rVV10, 0.35 (39%) in optB88-vdW and 0.16 (18%) in RPBE. On average rev-vdW-DF2 put the 7 from the gas 0.56 eV (77%) too low, the 5 splittings on the surface 0.29 eV (31%) too low and the 3 recombinations 0.28 eV (22%) too high. In rev-vdW-DF2, 29 differences between them of over 0.2 eV (0.87 on average) were 58% off, and 86% had the right sign. So rev-vdW-DF2 missed our pass mark (0.2 eV and 25%, with differences under 50% off and 85% right in sign). RPBE met it. Trends between faces are barely tested. No measured case had a halogen, a precursor or a large ligand, or was on Mo or a silicide.", "In all 26 whole reactions that were checked against tabulated enthalpies (of metal halides, carbonyls and RuO₄), all four methods put the way from the gaseous precursor to the film too far uphill, by a mean 1.6 to 1.9 eV a molecule (47% to 57% of the mean size). Their spread doesn't show this error, and how it's shared among the steps is unknown.", "A random 162 steps were searched again on PET-MAD alone, about three times as hard and from another seed. In rev-vdW-DF2 its top was over 0.1 eV lower (about 14% of a typical barrier) in 24, and that much higher in 11. Only 10 of the lower ones were converged saddles that lead to the products, and those were at most 0.5 eV lower.", "As a test of the program alone, VASP made r²SCAN+rVV10 single points on the same structures for 1099 steps of smaller fragments without spin. Its barriers differed from our DFT code's by a mean 0.004 eV (0.6% of their mean size), and by at most 0.03."], "outcome": "The top is a saddle that was converged on DFT's forces, with a negative curvature along its mode. DFT relaxations from its two sides gave the structures before and after it. Those could stop at 0.05 eV/Å, so either may be a shelf and no true minimum.", "top_above_the_reactants_eV": {"rev-vdW-DF2": 0.45, "r²SCAN+rVV10": 0.44, "optB88-vdW": 0.53, "RPBE": 0.53, "range": "0.09 eV, 18% of their mean size (0.09 eV without RPBE)"}, "top_above_the_free_molecule_eV": {"rev-vdW-DF2": -2.8, "r²SCAN+rVV10": -3.12, "optB88-vdW": -2.57, "RPBE": -0.76, "range": "2.36 eV, 102% of their mean size (0.55 eV without RPBE)", "signs": "agree"}, "reaction_energy_eV": {"rev-vdW-DF2": 0.17, "r²SCAN+rVV10": 0.12, "optB88-vdW": 0.26, "RPBE": 0.23, "range": "0.14 eV, 72% of their mean size (0.14 eV without RPBE)", "signs": "agree"}, "rates": {"about": "By transition-state theory, at kT/h over the highest in free energy of the top and the two sides, with no tunnelling, diffusion or count of equivalent paths. Where two fragments meet, a constant is per site, and is to be multiplied by both coverages. The adsorbate's atoms vibrate harmonically on a rigid slab, with imaginary modes and those under 50 cm⁻¹ raised to that, which understates the entropy of what is loosely bound.", "°C": [200, 300, 400], "forward": {"rev-vdW-DF2_zero_point_change_to_the_top_eV": -0.18, "rev-vdW-DF2_prefactor_over_the_top_at_300_°C_per_s": "2.7e+12", "log10_rate_constant_per_s": {"rev-vdW-DF2": [9.5, 10.0, 10.4], "r²SCAN+rVV10": [9.6, 10.1, 10.5], "optB88-vdW": [8.6, 9.3, 9.8], "RPBE": [8.6, 9.3, 9.8], "range": [1.0, 0.8, 0.7], "range_without_RPBE": [1.0, 0.8, 0.7]}}, "backward": {"rev-vdW-DF2_zero_point_change_to_the_top_eV": -0.02, "rev-vdW-DF2_prefactor_over_the_top_at_300_°C_per_s": "5.3e+12", "log10_rate_constant_per_s": {"rev-vdW-DF2": [10.0, 10.5, 10.8], "r²SCAN+rVV10": [9.5, 10.1, 10.5], "optB88-vdW": [10.1, 10.6, 10.9], "RPBE": [9.7, 10.2, 10.6], "range": [0.6, 0.5, 0.4], "range_without_RPBE": [0.6, 0.5, 0.4]}}, "from_the_gas": {"about": "Of an ideal gas that is trapped at every collision, and then either leaves or takes this step, on 15 sites a nm².", "collisions_per_site_and_s_at_10_Pa": [6300.0, 5700.0, 5300.0], "log10_chance_per_collision": {"rev-vdW-DF2": [0.0, 0.0, 0.0], "r²SCAN+rVV10": [0.0, 0.0, 0.0], "optB88-vdW": [0.0, 0.0, 0.0], "RPBE": [0.0, 0.0, -0.1], "range": [0.0, 0.0, 0.1], "range_without_RPBE": [0.0, 0.0, 0.0]}}}, "in_rev-vdW-DF2": {"apart": {"Ni(CH2CHCH2)(Cp)*": "Ni to 3 Ni and 2 Si; C to 2 Ni; C to 1 Ni (×5)", "Ni(CH2CHCH)(Cp)*": "Ni to 4 Ni and 2 Si; C to 1 Ni (×5); C to 2 Ni; H to 1 Ni", "H*": "H to 2 Ni"}, "along_the_path": {"before": {"eV_against_the_top_on_the_structures_mesh": -0.49, "parting_C7–H9_Å": 1.1, "bonded": "Ni to 3 Ni and 2 Si; C to 2 Ni; C to 1 Ni (×5)"}, "top": {"eV_against_the_top_on_the_structures_mesh": 0.0, "parting_C7–H9_Å": 1.66, "bonded": "Ni to 4 Ni and 2 Si; C to 2 Ni; H to 1 Ni; C to 1 Ni (×5); H to 2 Ni"}, "after": {"eV_against_the_top_on_the_structures_mesh": -0.06, "parting_C7–H9_Å": 2.25, "bonded": "Ni to 4 Ni and 2 Si; C to 2 Ni; H to 1 Ni; C to 1 Ni (×5); H to 2 Ni"}}, "at_the_top": {"bonds_to_the_slab_Å": {"Ni1–Si(s)": [2.33, 2.35], "Ni1–Ni(s)": [2.57, 2.6, 2.6, 2.74], "C2–Ni(s)": [2.05, 2.16], "H3–Ni(s)": [1.8], "C7–Ni(s)": [1.94], "H9–Ni(s)": [1.61, 1.75], "C10–Ni(s)": [2.15], "C12–Ni(s)": [2.09], "C16–Ni(s)": [2.12], "C18–Ni(s)": [2.14]}, "own_bonds_Å": {"C2–H3": 1.15, "Ni1–C5": 2.26, "C2–C5": 1.46, "Ni1–C7": 1.99, "C5–C7": 1.42, "C10–C12": 1.42, "Ni1–C14": 2.06, "C12–C14": 1.48, "C14–C16": 1.48, "C10–C18": 1.48, "C16–C18": 1.42}, "bader_charge_e": -0.74, "bader_charges_e": {"Ni1": 0.19, "C2": -0.22, "C5": -0.07, "C7": -0.26, "C10": -0.12, "C12": -0.12, "C14": -0.11, "C16": -0.12, "C18": -0.12}, "work_function_eV": {"clean": 4.95, "with_it": 4.0}, "d_band_centre_of_the_bonded_atoms_when_clean_eV": -1.52, "largest_move_of_a_slab_atom_Å": 0.65, "wavenumbers_cm-1": "490i 109 129 138 146 173 180 196 207 244 280 325 340 347 443 513 541 569 606 622 706 710 711 758 759 766 798 842 866 886 929 937 964 982 1032 1046 1060 1135 1163 1220 1250 1253 1295 1341 1348 1349 1380 1383 2405 2967 2990 3004 3021 3071 3078 3088 3094", "structure_Å": "Ni1 0.00 0.00 0.60; C2 -0.72 -3.01 1.50; H3 -1.75 -3.51 1.64; H4 0.02 -3.58 2.06; C5 -0.77 -1.62 1.97; H6 -0.18 -1.47 2.89; C7 -1.62 -0.54 1.63; H8 -1.87 0.15 2.44; H9 -3.09 -1.09 1.09; C10 1.91 3.12 1.81; H11 2.13 4.17 2.01; C12 0.66 2.49 2.03; H13 -0.24 2.98 2.42; C14 0.87 1.03 2.15; H15 0.36 0.54 2.99; C16 2.33 0.83 2.06; H17 2.82 -0.06 2.46; C18 2.96 2.08 1.82; H19 4.00 2.31 2.05; Ni(s) -0.59 -0.60 -1.86; Ni(s) 1.15 1.19 -1.40; Si(s) -1.02 1.67 -0.67; Si(s) 1.73 -0.95 -0.67; Ni(s) -2.48 -0.15 -0.06; Ni(s) 0.08 -2.57 -0.34; Ni(s) -1.64 -4.31 0.04; Ni(s) -4.25 -1.88 0.03; Ni(s) 0.64 3.22 0.07; Ni(s) 3.16 0.81 0.10"}}, "doubts": ["Some of these results are doubtful; see the notes after them."], "notes_on_the_results": {"doubts": ["Ni(CH2CHCH2)(Cp)* has a ring that lies on the slab, and holds its Ni by only one carbon, so it's well on the way to splitting.", "Ni(CH2CHCH)(Cp)* has a ring that lies on the slab, and holds its Ni by only one carbon, so it's well on the way to splitting."]}, "run_times": ["a search for a fragment's poses with the learned potential PET-MAD (91 atoms): 1,487 s on 16 vCPUs (AMD EPYC).", "a search for a step's saddles with the learned potential PET-MAD (91 atoms): 1,036 s on 16 vCPUs (AMD EPYC).", "rev-vdW-DF2 search for a saddle and its ends in our DFT code, with the learned potential PET-MAD choosing the steps (91 atoms): 478 s on 16 vCPUs (AMD EPYC).", "rev-vdW-DF2 relaxation of a slab in our DFT code (72 atoms): 23 s on 16 vCPUs (AMD EPYC).", "rev-vdW-DF2 single point on a slab in our DFT code, with a search for lower electronic states, 3 runs (72 to 91 atoms): 21 to 217 s each on 16 vCPUs (AMD EPYC).", "r²SCAN+rVV10 single point on a slab in our DFT code, with a search for lower electronic states, 2 runs (72 to 91 atoms): 89 to 174 s each on 16 vCPUs (AMD EPYC).", "optB88-vdW single point on a slab in our DFT code, with a search for lower electronic states, 2 runs (72 to 91 atoms): 32 to 49 s each on 16 vCPUs (AMD EPYC).", "RPBE single point on a slab in our DFT code, with a search for lower electronic states, 2 runs (72 to 91 atoms): 26 to 29 s each on 16 vCPUs (AMD EPYC).", "searches for saddles and their ends with a learned potential, and not DFT (91 atoms): 29 s on one shared H100.", "rev-vdW-DF2 force constants of an adsorbate by finite differences in our DFT code, 4 runs (91 atoms): 269 to 438 s each on 16 vCPUs (AMD EPYC)."]}